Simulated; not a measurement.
{"formula": "LuPt3", "space_group": "Pm-3m", "property": "an error bar on a formation energy", "method": {"name": "BEEF-vdW's ensemble, starting from the crystal as relaxed in r²SCAN", "program": "VASP 6.6.1", "settings": {"compare": "elements"}, "run_in": "BEEF-vdW", "as_run": ["Energies in BEEF-vdW, by VASP. Each spread is one standard deviation over its ensemble of functionals, with the structures and densities held.", "The crystal was relaxed again in BEEF-vdW, without spin, as its ground state had no moments, and its volume grew by 4.6%."], "by_quantity": ["formation energy: BEEF-vdW, with its ensemble's spread"], "in_general": "The crystal, its elements and competing phases are relaxed in BEEF-vdW, a trained functional with an ensemble of variants (Wellendorff et al., 2012). Of our 124 nonmagnetic compounds, 65% had a measured enthalpy within one spread. BEEF-vdW's formation enthalpies were 0.18 eV per atom too shallow for insulators, 0.12 for carbides, nitrides and borides, and about right for intermetallics. The spread misses errors that all variants share, as in NiO. VASP gives the energies, their parts, forces and stresses, and ASE makes the ensemble's members from the parts. Our own scripts step the structures to their minima, take differences between phases, and work out the members' spread and shares."}, "notes": ["Energies in BEEF-vdW, by VASP. Each spread is one standard deviation over its ensemble of functionals, with the structures and densities held.", "It wasn't set against any competing phase."], "structure": {"cell": {"a": 4.052}, "sites": [["Lu", "1a", 0, 0, 0], ["Pt", "3c", 0, 0.5, 0.5]], "relaxed_in": "r²SCAN", "starting_structure": "a measured one from the Crystallography Open Database"}, "values": {"formation_energy_in_BEEF-vdW_in_eV_per_atom": -1.023, "spread_of_the_formation_energy_over_BEEF-vdW's_ensemble_in_eV_per_atom": 0.08}, "notes_on_the_results": {"notes": ["The crystal was relaxed again in BEEF-vdW, without spin, as its ground state had no moments, and its volume grew by 4.6%.", "Formation energy: −1.023 eV per atom, with a spread of 0.080, from hcp Lu (space group P6_3/mmc) and fcc Pt (space group Fm-3m, ferromagnetic in BEEF-vdW, unlike the real metal)."], "on_the_method": {"uncertainty_of_the_calculation": {"formation energy": "0.08 eV per atom"}}}, "run_times": {"this_calculation": ["VASP, BEEF-vdW single point (4 atoms, 5×5×5 k-mesh, light settings): 16 s on 16 vCPUs (AMD EPYC).", "The learned potential PET-OMat, finite-difference Hessian to precondition DFT's relaxation, 2 runs (4 atoms): 11 to 12 s each on 4 vCPUs (AMD EPYC).", "VASP, BEEF-vdW relaxation, 2 runs (4 atoms): 84 s (500 k-points, 4 steps) and 2.7 min (1,458 k-points, 3 steps) on 16 vCPUs (AMD EPYC).", "VASP, BEEF-vdW single point with its error ensemble, 3 runs: from 28 s (1 atom, 19×19×19 k-mesh, spin-polarised) to 73 s (2 atoms, 2,250 k-points) on 16 vCPUs, summing to 2.5 min.", "Together these used 1.9 vCPU-hours."]}}